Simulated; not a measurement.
{"guest": "Cu", "face": "NiSi(111)", "about": "Cu in place of Si, from the face inwards. That bears on whether it gathers at the face of a growing film of NiSi, or is buried in it. The face was cut from the crystal with a = 5.16, b = 3.36, c = 5.60 Å, with Ni and Si outermost.", "method": "Plane-wave PAW DFT in VASP 6.6.1, with its usual datasets at 450 eV. rev-vdW-DF2 made the structures, from the proposals of the learned potential PET-MAD. RPBE, BEEF-vdW and r²SCAN+rVV10 are single points on those, with all lengths scaled to each one's own lattice. The face is an ideal one, in a small cell with no other defect, and energies are electronic unless they say otherwise. The slab is Ni36Si40, 10.7 Å thick with its lowest 26 atoms held, in a cell of 0.77 nm² by 24.3 Å. Its k-mesh is 2×3 shifted for structures and 4×5 shifted for energies, which are extrapolated from a Gaussian smearing of 0.2 eV, and have a dipole correction. The slab's runs have no spin, and each state was tested for a magnet from one start in rev-vdW-DF2. As the clean slab relaxed, an atom moved by 0.33 Å from the ideal cut. Against rev-vdW-DF2's, lengths are +1.0% in RPBE, +0.5% in BEEF-vdW, -0.8% in r²SCAN+rVV10. The guest is counted from solid Cu, and the atom that it replaces from solid Si, which needn't be in equilibrium with this compound.", "search": "One Si atom was replaced in each of 4 of its planes. At each site, PET-MAD relaxed 32 starts up to 1.5 Å off the site, and DFT the lowest one or two that stayed within 2.4 Å of it and left the other atoms on theirs. Any structure in which whole planes of the film had slid was set aside, even if lower, since these values are for the unfaulted film. The guest may be lower between the atoms, on top of the face, or where a neighbour has filled the site, none of which is sought here, and nor is any barrier.", "known_errors": ["Our check against measurements, mostly quoted ones, had only lone atoms in pure metals, with no halogen and only two on a lattice site. It added the interstitials' zero-point energies. For the deepest H's energy against the enthalpy of solution in the bulk, in 14 cases (H), rev-vdW-DF2 was off by a mean 0.11 eV (24% of their mean size), and by 21% in the changes between them, which met our mark. The first figure is 42% in RPBE, 52% in BEEF-vdW and 23% in r²SCAN+rVV10. For the face's state against the deepest, beside the enthalpy of segregation, in 15 cases (C, S, Si and H), rev-vdW-DF2 was off by a mean 0.29 eV (23% of their mean size), and by 56% in the changes between them, which missed our mark. The first figure is 25% in RPBE, 25% in BEEF-vdW and 30% in r²SCAN+rVV10. Those on a lattice site were off by 0.70 eV (50%) and 0.75 eV (79%), against measurements that we had marked beforehand as weak.", "In random samples, the differences between a case's states and tops moved by a mean 0.01 eV (1% of their mean size) and at most 0.10 eV, in 174 cases, with two more k-points each way in rev-vdW-DF2. Lone atoms' formation energies then moved by a mean 0.01 eV (1% of their mean size) and at most 0.14 eV, in 171 cases. The Bader charges' grid wasn't tested.", "Our DFT code, a second code with its own datasets, differed on the energies between states and tops by a mean 0.02 eV (1% of their mean size) and at most 0.14 eV, in 122 cases, and in r²SCAN+rVV10 by a mean 0.02 eV (1% of their mean size) and at most 0.15 eV, in 122 cases. It didn't repeat the formation energies.", "On lattice sites, a larger slab moved those differences in rev-vdW-DF2 by a mean 0.11 eV (13% of their mean size) and at most 0.53 eV, in 18 cases, and the formation energies by a mean 0.09 eV (5% of their mean size) and at most 0.59 eV, in 20 cases.", "Between the atoms, a larger slab moved those differences in rev-vdW-DF2 by a mean 0.08 eV (4% of their mean size) and at most 0.37 eV, in 9 cases, and the formation energies by a mean 0.05 eV (4% of their mean size) and at most 0.20 eV, in 9 cases.", "With three times the starts, on the same potential, 1 of 119 states and 1 of 15 tops were new or over 0.05 eV lower."], "sites": [{"site_under_the_outermost_atoms_Å": 0.0, "the_guest_lies": "in the site", "formation_energy_eV": {"rev-vdW-DF2": 0.88, "RPBE": 0.73, "BEEF-vdW": 0.68, "r²SCAN+rVV10": 0.96, "range": "0.28 eV, 34% of their mean size", "signs": "agree"}, "energy_over_that_at_4.9_Å_eV": {"rev-vdW-DF2": -0.35, "RPBE": -0.4, "BEEF-vdW": -0.42, "r²SCAN+rVV10": -0.32, "range": "0.10 eV, 27% of their mean size", "signs": "agree"}, "in_rev-vdW-DF2": {"move_off_the_site_Å": 0.01, "height_over_the_clean_face's_outermost_atoms_Å": -0.01, "nearest_neighbours_Å": {"Si": [2.42], "Ni": [2.42, 2.43, 2.44, 2.46]}, "bader_charge_e": 0.06, "largest_move_of_a_film_atom_Å": 0.24, "it_and_its_neighbours_Å": "Cu 0.00 0.00 -0.01; Si -1.36 -1.92 -0.56; Ni -0.42 1.61 -1.76; Ni 0.98 -2.17 -0.53; Ni 1.96 0.25 -1.44; Ni -2.44 0.17 -0.27"}}, {"site_under_the_outermost_atoms_Å": 0.3, "the_guest_lies": "in the site", "formation_energy_eV": {"rev-vdW-DF2": 1.11, "RPBE": 0.93, "BEEF-vdW": 0.88, "r²SCAN+rVV10": 1.2, "range": "0.32 eV, 31% of their mean size", "signs": "agree"}, "energy_over_that_at_4.9_Å_eV": {"rev-vdW-DF2": -0.12, "RPBE": -0.2, "BEEF-vdW": -0.23, "r²SCAN+rVV10": -0.08, "range": "0.15 eV, 95% of their mean size", "signs": "agree"}, "in_rev-vdW-DF2": {"move_off_the_site_Å": 0.19, "height_over_the_clean_face's_outermost_atoms_Å": -0.17, "nearest_neighbours_Å": {"Si": [2.39], "Ni": [2.4, 2.44, 2.52, 2.56]}, "bader_charge_e": 0.01, "largest_move_of_a_film_atom_Å": 0.11, "it_and_its_neighbours_Å": "Cu 0.00 0.00 -0.17; Si -2.28 -0.72 -0.31; Ni 0.32 2.36 -0.47; Ni -0.68 -1.75 -1.74; Ni 2.39 0.79 -0.28; Ni 0.32 0.61 -2.63"}}, {"site_under_the_outermost_atoms_Å": 2.5, "the_guest_lies": "in the site", "formation_energy_eV": {"rev-vdW-DF2": 1.36, "RPBE": 1.23, "BEEF-vdW": 1.22, "r²SCAN+rVV10": 1.42, "range": "0.20 eV, 15% of their mean size", "signs": "agree"}, "energy_over_that_at_4.9_Å_eV": {"rev-vdW-DF2": 0.13, "RPBE": 0.1, "BEEF-vdW": 0.12, "r²SCAN+rVV10": 0.14, "range": "0.04 eV, 33% of their mean size", "signs": "agree"}, "in_rev-vdW-DF2": {"move_off_the_site_Å": 0.12, "height_over_the_clean_face's_outermost_atoms_Å": -2.36, "nearest_neighbours_Å": {"Ni": [2.41, 2.42, 2.47, 2.49, 2.5, 2.52], "Si": [2.57, 2.64, 2.87]}, "bader_charge_e": 0.04, "largest_move_of_a_film_atom_Å": 0.33, "it_and_its_neighbours_Å": "Cu 0.00 0.00 -2.36; Ni 1.78 0.13 -3.99; Ni -0.39 0.22 0.01; Ni -2.45 0.09 -2.68; Ni -0.60 1.47 -4.29; Ni 1.69 1.69 -1.65; Ni 0.82 -2.31 -2.95; Si -1.45 -1.97 -3.14; Si 0.42 -1.93 -0.62; Si 1.86 -0.02 -0.18"}}, {"site_under_the_outermost_atoms_Å": 4.9, "the_guest_lies": "in the site", "formation_energy_eV": {"rev-vdW-DF2": 1.23, "RPBE": 1.13, "BEEF-vdW": 1.1, "r²SCAN+rVV10": 1.28, "range": "0.18 eV, 15% of their mean size", "signs": "agree"}, "in_rev-vdW-DF2": {"move_off_the_site_Å": 0.11, "height_over_the_clean_face's_outermost_atoms_Å": -4.87, "nearest_neighbours_Å": {"Ni": [2.44, 2.44, 2.45, 2.47, 2.48, 2.5], "Si": [2.53, 2.55]}, "bader_charge_e": 0.03, "largest_move_of_a_film_atom_Å": 0.21, "it_and_its_neighbours_Å": "Cu 0.00 0.00 -4.87; Ni 1.81 0.13 -6.50; Ni -0.11 0.29 -2.45; Ni -2.42 0.12 -5.19; Ni -0.55 1.49 -6.76; Ni 1.69 1.67 -4.17; Ni 0.85 -2.26 -5.52; Si 0.64 -1.82 -3.23; Si -1.44 -1.94 -5.69"}}], "doubts": ["Some of these results are doubtful; see the notes after them."], "notes_on_the_results": {"doubts": ["The state at 2.5 Å may be a magnet, as its test with spin gave no usable energy."]}, "run_times": ["rev-vdW-DF2 single points on a crystal at several volumes in VASP, 3 runs (1 to 8 atoms): 395 to 1,259 s each on 16 vCPUs (AMD EPYC).", "RPBE single points on a crystal at several volumes in VASP, 3 runs (1 to 8 atoms): 23 to 200 s each on 16 vCPUs (AMD EPYC).", "BEEF-vdW single points on a crystal at several volumes in VASP, 3 runs (1 to 8 atoms): 333 to 592 s each on 16 vCPUs (AMD EPYC).", "r²SCAN+rVV10 single points on a crystal at several volumes in VASP, 3 runs (1 to 8 atoms): 81 to 719 s each on 16 vCPUs (AMD EPYC).", "a search with the learned potential PET-MAD, 5 runs (76 atoms): 53 to 74 s each on 16 vCPUs (AMD EPYC).", "rev-vdW-DF2 relaxation of a slab in VASP, with the learned potential PET-MAD choosing the steps, 7 runs (76 atoms): 562 to 1,560 s each on 16 vCPUs (AMD EPYC, Intel Xeon).", "rev-vdW-DF2 single point on a slab in VASP, with Bader's charges by critic2, 5 runs (76 atoms): 718 to 939 s each on 16 vCPUs (AMD EPYC).", "RPBE, BEEF-vdW and r²SCAN+rVV10 single points on a slab in VASP, 5 runs (76 atoms): 3,520 to 6,640 s each on 16 vCPUs (AMD EPYC, Intel Xeon).", "rev-vdW-DF2 test for spin in VASP, 5 runs (76 atoms): 1,281 to 6,825 s each on 16 vCPUs (AMD EPYC, Intel Xeon)."]}